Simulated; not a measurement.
{"material": "amorphous Ti₂Y₂O₇ on Ge", "family": "amorphous insulators on silicon, germanium and other cubic channels", "design": {"channel": "Ge", "host": "Ti", "guest": "Y", "share": 0.5, "nitrogen": 0}, "what": "one periodic stack of amorphous Ti₂Y₂O₇ and Ge(001), with two interfaces", "formula": "Ti22Y22Ge88O93", "method": "A stack is periodic, with two abrupt interfaces on Ge(001), and has no native oxide, interlayer, hydrogen or fixed charge. The insulator has just enough extra anions to take the electrons of the faces' cut bonds. The insulator was melted and quenched between the faces by the learned potential PET-MAD, with every mass set to 25 u, under restraints that keep the channel whole, its back bonds free of anions, the anions apart and the film unpolarised. Then r²SCAN relaxed it for up to about eight steps at one k-point, with the channel's inner planes held, and lined up the two sides by the potentials at their atoms. The insulator's edges are medians over 6 cells of the glass alone, which PET-MAD quenched and r²SCAN relaxed. They are from PBE0 with 1/ε∞ of exact exchange, in one snapshot of PET-MAD's zero-point and 300 K vibrations. The channel's edges are HSE06's at r²SCAN's lattice, with the valence edge raised as spin–orbit coupling raises r²SCAN's. The code is our DFT code, but for the channel's lattice and spin–orbit shift and the glass's ε∞, which are VASP's.", "check_against_measurements": {"summary": "This method failed its check, against internal photoemission from one group on 12 channels and photoemission from seven groups on silicon. Between channels, a change in the insulator's conduction edge over the channel's valence edge was 0.68 eV off (root mean square), where 0.5 was allowed and predicting no change gives 0.70. A change of insulator was 0.69 eV off for electrons, against 0.64, and 0.87 for holes, against 0.92. Without silica, both were about twice as far off as predicting no change. Against internal photoemission, the conduction edges of insulators other than silica lay 0.5 eV too low on silicon, on average, and 0.5 eV too high on germanium. Barriers for holes were 0.7 eV too high on average, and Al₂O₃'s and HfO₂'s on silicon 0.9 to 2.3 eV too high. Nine of the alloy channels weren't compared, SiGe among them. The channel's gap, which the barrier for electrons subtracts, is unchecked, as are the density, the permittivity and the bonds.", "properties": {}}, "caveats": ["The potential feels no long-range field, and it sets where the ions near the interface end up, and so the interface's dipole. Melting eight pairs again in r²SCAN moved their mean barriers by up to 0.7 eV, and the standard errors leave that out.", "A stack has a gap if r²SCAN gives it over 0.3 eV at its one k-point. The others are averaged in, and the mean is unsound if they are the majority.", "By our own rule, a cell is partly crystallised if its cations' strongest Bragg peak is over half a perfect crystal's. Glassy ones have 0.15 to 0.4 of it, and some lie between.", "The hybrid's gaps of these glasses can miss those of real films by about 2 eV either way. Silica's is 9.9 eV against a measured 8.9 (Afanas'ev and Stesmans, 2000)."], "this_stack": {"electron_barrier_ev": 2.187, "hole_barrier_ev": 2.416, "r2scan_gap_at_one_k_point_ev": 0.807}, "mean_of_all_stacks": {"electron_barrier_ev": 1.847, "hole_barrier_ev": 2.757, "percent_with_a_gap": 100.0}, "partly_crystallised": false, "strongest_bragg_peak_of_the_cations": 0.185, "mean_atom_of_the_channel_faces": {"bonds_to_insulator_anions": 2.0, "bonds_to_insulator_cations": 0.0, "bonds_along_the_face": 0.0, "share_with_under_four_bonds": 0.0}, "largest_force_left_ev_angstrom": 0.239, "quench_ps": 13.8, "structure_from_learned_potential": {"lattice_angstrom": [[11.361, 0.0, 0.0], [0.0, 11.361, 0.0], [0.0, 0.0, 31.092]], "sites_fractional": [["Ge", 0.0289, 0.0217, 0.453], ["Ge", 0.2379, 0.222, 0.4616], ["Ge", 0.9765, 0.4535, 0.4612], ["Ge", 0.2619, 0.7623, 0.4517], ["Ge", 0.4789, 0.9696, 0.4534], ["Ge", 0.755, 0.2428, 0.4653], ["Ge", 0.5215, 0.5201, 0.4591], ["Ge", 0.7418, 0.7164, 0.4698], ["Ge", 0.1273, 0.3633, 0.4141], ["Ge", 0.375, 0.1202, 0.4114], ["Ge", 0.1287, 0.8778, 0.4076], ["Ge", 0.3828, 0.625, 0.4109], ["Ge", 0.6271, 0.3683, 0.4166], ["Ge", 0.8745, 0.1249, 0.4129], ["Ge", 0.6351, 0.8585, 0.4166], ["Ge", 0.8769, 0.6152, 0.4179], ["Ge", 0.9984, 0.2486, 0.366], ["Ge", 0.2519, 0.0017, 0.3636], ["Ge", 0.9967, 0.7457, 0.3681], ["Ge", 0.2496, 0.4975, 0.3683], ["Ge", 0.5011, 0.2505, 0.368], ["Ge", 0.7491, 0.9957, 0.3688], ["Ge", 0.505, 0.7503, 0.3659], ["Ge", 0.7495, 0.4974, 0.3687], ["Ge", 0.125, 0.125, 0.3197], ["Ge", 0.375, 0.375, 0.3197], ["Ge", 0.125, 0.625, 0.3197], ["Ge", 0.375, 0.875, 0.3197], ["Ge", 0.625, 0.125, 0.3197], ["Ge", 0.875, 0.375, 0.3197], ["Ge", 0.625, 0.625, 0.3197], ["Ge", 0.875, 0.875, 0.3197], ["Ge", 0.0, 0.0, 0.274], ["Ge", 0.25, 0.25, 0.274], ["Ge", 0.0, 0.5, 0.274], ["Ge", 0.25, 0.75, 0.274], ["Ge", 0.5, 0.0, 0.274], ["Ge", 0.75, 0.25, 0.274], ["Ge", 0.5, 0.5, 0.274], ["Ge", 0.75, 0.75, 0.274], ["Ge", 0.125, 0.375, 0.2284], ["Ge", 0.375, 0.125, 0.2284], ["Ge", 0.125, 0.875, 0.2284], ["Ge", 0.375, 0.625, 0.2284], ["Ge", 0.625, 0.375, 0.2284], ["Ge", 0.875, 0.125, 0.2284], ["Ge", 0.625, 0.875, 0.2284], ["Ge", 0.875, 0.625, 0.2284], ["Ge", 0.0, 0.25, 0.1827], ["Ge", 0.25, 0.0, 0.1827], ["Ge", 0.0, 0.75, 0.1827], ["Ge", 0.25, 0.5, 0.1827], ["Ge", 0.5, 0.25, 0.1827], ["Ge", 0.75, 0.0, 0.1827], ["Ge", 0.5, 0.75, 0.1827], ["Ge", 0.75, 0.5, 0.1827], ["Ge", 0.125, 0.125, 0.137], ["Ge", 0.375, 0.375, 0.137], ["Ge", 0.125, 0.625, 0.137], ["Ge", 0.375, 0.875, 0.137], ["Ge", 0.625, 0.125, 0.137], ["Ge", 0.875, 0.375, 0.137], ["Ge", 0.625, 0.625, 0.137], ["Ge", 0.875, 0.875, 0.137], ["Ge", 0.9975, 0.9983, 0.0911], ["Ge", 0.25, 0.2557, 0.0905], ["Ge", 0.9995, 0.4994, 0.0908], ["Ge", 0.2439, 0.7607, 0.0922], ["Ge", 0.4977, 0.0004, 0.092], ["Ge", 0.7513, 0.2524, 0.0883], ["Ge", 0.5068, 0.4922, 0.0913], ["Ge", 0.7558, 0.7484, 0.0917], ["Ge", 0.1285, 0.3839, 0.0443], ["Ge", 0.3778, 0.1309, 0.0465], ["Ge", 0.1209, 0.882, 0.0424], ["Ge", 0.3779, 0.6301, 0.0561], ["Ge", 0.6317, 0.3794, 0.0385], ["Ge", 0.8739, 0.1172, 0.0447], ["Ge", 0.627, 0.8739, 0.0505], ["Ge", 0.8803, 0.625, 0.044], ["Ge", 0.014, 0.2379, 0.0049], ["Ge", 0.2309, 0.0346, 0.0008], ["Ge", 0.0298, 0.7227, 0.9967], ["Ge", 0.2518, 0.5341, 0.0065], ["Ge", 0.5258, 0.2197, 0.9991], ["Ge", 0.7329, 0.9979, 0.0006], ["Ge", 0.5109, 0.735, 0.0093], ["Ge", 0.7334, 0.54, 0.9934], ["O", 0.6485, 0.9079, 0.7319], ["O", 0.0365, 0.4691, 0.5949], ["O", 0.8062, 0.5255, 0.944], ["O", 0.4114, 0.8519, 0.8796], ["Y", 0.8276, 0.9153, 0.7742], ["Ti", 0.3728, 0.4804, 0.9131], ["Ti", 0.4107, 0.7026, 0.8412], ["Ti", 0.0544, 0.7866, 0.7066], ["O", 0.7815, 0.7376, 0.8904], ["O", 0.0923, 0.4139, 0.6708], ["O", 0.1556, 0.8169, 0.6636], ["Y", 0.4938, 0.3923, 0.8062], ["Y", 0.4024, 0.1473, 0.6358], ["O", 0.6399, 0.6006, 0.482], ["O", 0.1122, 0.8975, 0.8886], ["O", 0.518, 0.7718, 0.542], ["Y", 0.4704, 0.9791, 0.8307], ["Ti", 0.5938, 0.7759, 0.7517], ["O", 0.2735, 0.7602, 0.8139], ["O", 0.0372, 0.5281, 0.904], ["O", 0.9688, 0.7381, 0.9444], ["O", 0.4232, 0.0761, 0.6957], ["O", 0.1094, 0.9195, 0.74], ["O", 0.9798, 0.794, 0.8033], ["O", 0.2123, 0.0875, 0.6358], ["Y", 0.1439, 0.9039, 0.8107], ["O", 0.288, 0.3227, 0.8185], ["O", 0.0283, 0.2599, 0.8848], ["O", 0.8681, 0.3666, 0.7019], ["O", 0.4461, 0.7998, 0.964], ["Ti", 0.7159, 0.6444, 0.8379], ["O", 0.2732, 0.4569, 0.5764], ["O", 0.4689, 0.5205, 0.6551], ["O", 0.7205, 0.9543, 0.5601], ["O", 0.885, 0.59, 0.8449], ["O", 0.7912, 0.369, 0.6036], ["O", 0.7988, 0.8488, 0.6281], ["O", 0.3051, 0.2697, 0.5103], ["O", 0.7233, 0.2681, 0.9222], ["Y", 0.3826, 0.8856, 0.5489], ["O", 0.482, 0.0329, 0.584], ["O", 0.2644, 0.7521, 0.5842], ["Ti", 0.5766, 0.2837, 0.9024], ["O", 0.5726, 0.6806, 0.8653], ["O", 0.5646, 0.2072, 0.8525], ["O", 0.6783, 0.1544, 0.6026], ["O", 0.9645, 0.1419, 0.6789], ["Y", 0.1321, 0.0741, 0.6985], ["O", 0.5394, 0.4387, 0.735], ["O", 0.7419, 0.1152, 0.6893], ["O", 0.4104, 0.5693, 0.8084], ["O", 0.2011, 0.6911, 0.4948], ["O", 0.4489, 0.4747, 0.5066], ["Y", 0.9089, 0.8856, 0.5514], ["O", 0.1726, 0.6573, 0.9809], ["O", 0.9374, 0.0783, 0.9238], ["O", 0.4731, 0.2505, 0.9473], ["Ti", 0.1422, 0.8348, 0.604], ["O", 0.7204, 0.2657, 0.7538], ["O", 0.8926, 0.8427, 0.7126], ["O", 0.1226, 0.2566, 0.5886], ["O", 0.6177, 0.0976, 0.9872], ["O", 0.1283, 0.147, 0.9804], ["Y", 0.9024, 0.8923, 0.9013], ["O", 0.953, 0.6682, 0.6687], ["O", 0.3319, 0.6296, 0.8924], ["O", 0.7953, 0.7434, 0.5221], ["Y", 0.661, 0.754, 0.58], ["Ti", 0.8126, 0.7419, 0.6715], ["Ti", 0.4295, 0.4082, 0.6919], ["O", 0.8719, 0.3416, 0.4853], ["Ti", 0.991, 0.6291, 0.7955], ["O", 0.5542, 0.2863, 0.6637], ["O", 0.0203, 0.3193, 0.7983], ["O", 0.8258, 0.2072, 0.852], ["Ti", 0.6171, 0.0686, 0.5505], ["O", 0.0366, 0.4734, 0.5121], ["O", 0.4489, 0.2276, 0.7682], ["Y", 0.1456, 0.601, 0.5512], ["Y", 0.603, 0.8168, 0.915], ["O", 0.0759, 0.082, 0.8333], ["O", 0.9137, 0.5484, 0.7568], ["O", 0.3017, 0.0502, 0.8104], ["O", 0.6931, 0.6692, 0.7146], ["O", 0.7301, 0.6153, 0.6388], ["O", 0.6998, 0.1863, 0.5136], ["O", 0.1253, 0.1246, 0.4812], ["O", 0.9598, 0.9397, 0.4917], ["Y", 0.3072, 0.6426, 0.7537], ["Ti", 0.7072, 0.0839, 0.846], ["O", 0.4706, 0.7027, 0.7191], ["O", 0.3127, 0.324, 0.6514], ["Y", 0.1255, 0.4096, 0.8557], ["Ti", 0.384, 0.3762, 0.5442], ["Ti", 0.8872, 0.2282, 0.9128], ["O", 0.5177, 0.0217, 0.5041], ["O", 0.7223, 0.7513, 0.7948], ["Ti", 0.639, 0.3029, 0.6129], ["O", 0.0147, 0.9606, 0.6167], ["Ti", 0.1772, 0.3772, 0.6222], ["Ti", 0.2983, 0.1984, 0.7835], ["O", 0.4918, 0.8107, 0.7978], ["O", 0.3008, 0.4626, 0.7266], ["Y", 0.9101, 0.486, 0.6469], ["O", 0.183, 0.9667, 0.5629], ["O", 0.5051, 0.3132, 0.5771], ["O", 0.2636, 0.9888, 0.9484], ["O", 0.9415, 0.1275, 0.573], ["Y", 0.1079, 0.411, 0.7408], ["O", 0.9057, 0.1107, 0.7662], ["O", 0.6247, 0.6518, 0.9805], ["O", 0.3574, 0.8777, 0.4743], ["O", 0.1237, 0.5386, 0.8032], ["Y", 0.9471, 0.3217, 0.5571], ["Ti", 0.8436, 0.2085, 0.7188], ["Y", 0.7372, 0.4597, 0.7463], ["O", 0.7592, 0.9124, 0.9547], ["Ti", 0.5654, 0.6464, 0.6705], ["Y", 0.8385, 0.0506, 0.6326], ["O", 0.5445, 0.7618, 0.6367], ["Ti", 0.9072, 0.6053, 0.9073], ["O", 0.0317, 0.7466, 0.5765], ["O", 0.3688, 0.4941, 0.9725], ["O", 0.51, 0.4259, 0.8851], ["Y", 0.5804, 0.1213, 0.7286], ["Y", 0.2715, 0.8031, 0.9231], ["O", 0.6699, 0.5055, 0.812], ["O", 0.6408, 0.0435, 0.7962], ["Ti", 0.9612, 0.1832, 0.8164], ["O", 0.1862, 0.2187, 0.7411], ["O", 0.617, 0.9887, 0.881], ["O", 0.8325, 0.9781, 0.843], ["O", 0.2618, 0.3824, 0.904], ["O", 0.1153, 0.6708, 0.7387], ["Ti", 0.1027, 0.084, 0.5906], ["O", 0.9304, 0.3023, 0.9645], ["Y", 0.1285, 0.09, 0.9031]]}, "structure_after_r2scan": {"lattice_angstrom": [[11.361, 0.0, 0.0], [0.0, 11.361, 0.0], [0.0, 0.0, 31.092]], "sites_fractional": [["Ge", 0.0252, 0.0263, 0.4514], ["Ge", 0.235, 0.2281, 0.4571], ["Ge", 0.9757, 0.4666, 0.4596], ["Ge", 0.2604, 0.7697, 0.4504], ["Ge", 0.4709, 0.9758, 0.4519], ["Ge", 0.7555, 0.2565, 0.4612], ["Ge", 0.5145, 0.5241, 0.4537], ["Ge", 0.7295, 0.7201, 0.4651], ["Ge", 0.1244, 0.3722, 0.4132], ["Ge", 0.3721, 0.1232, 0.4091], ["Ge", 0.1239, 0.8799, 0.4071], ["Ge", 0.3786, 0.6333, 0.4087], ["Ge", 0.6219, 0.372, 0.4139], ["Ge", 0.8724, 0.1293, 0.412], ["Ge", 0.6265, 0.8651, 0.416], ["Ge", 0.8728, 0.6216, 0.4165], ["Ge", 0.9992, 0.2508, 0.3653], ["Ge", 0.25, 0.0005, 0.3627], ["Ge", 0.996, 0.7465, 0.3666], ["Ge", 0.2499, 0.5005, 0.3667], ["Ge", 0.5001, 0.2502, 0.3657], ["Ge", 0.7483, 0.9973, 0.3678], ["Ge", 0.505, 0.7529, 0.3642], ["Ge", 0.749, 0.4989, 0.3673], ["Ge", 0.125, 0.125, 0.3197], ["Ge", 0.375, 0.375, 0.3197], ["Ge", 0.125, 0.625, 0.3197], ["Ge", 0.375, 0.875, 0.3197], ["Ge", 0.625, 0.125, 0.3197], ["Ge", 0.875, 0.375, 0.3197], ["Ge", 0.625, 0.625, 0.3197], ["Ge", 0.875, 0.875, 0.3197], ["Ge", 0.0, 0.0, 0.274], ["Ge", 0.25, 0.25, 0.274], ["Ge", 0.0, 0.5, 0.274], ["Ge", 0.25, 0.75, 0.274], ["Ge", 0.5, 0.0, 0.274], ["Ge", 0.75, 0.25, 0.274], ["Ge", 0.5, 0.5, 0.274], ["Ge", 0.75, 0.75, 0.274], ["Ge", 0.125, 0.375, 0.2284], ["Ge", 0.375, 0.125, 0.2284], ["Ge", 0.125, 0.875, 0.2284], ["Ge", 0.375, 0.625, 0.2284], ["Ge", 0.625, 0.375, 0.2284], ["Ge", 0.875, 0.125, 0.2284], ["Ge", 0.625, 0.875, 0.2284], ["Ge", 0.875, 0.625, 0.2284], ["Ge", 0.0, 0.25, 0.1827], ["Ge", 0.25, 0.0, 0.1827], ["Ge", 0.0, 0.75, 0.1827], ["Ge", 0.25, 0.5, 0.1827], ["Ge", 0.5, 0.25, 0.1827], ["Ge", 0.75, 0.0, 0.1827], ["Ge", 0.5, 0.75, 0.1827], ["Ge", 0.75, 0.5, 0.1827], ["Ge", 0.125, 0.125, 0.137], ["Ge", 0.375, 0.375, 0.137], ["Ge", 0.125, 0.625, 0.137], ["Ge", 0.375, 0.875, 0.137], ["Ge", 0.625, 0.125, 0.137], ["Ge", 0.875, 0.375, 0.137], ["Ge", 0.625, 0.625, 0.137], ["Ge", 0.875, 0.875, 0.137], ["Ge", 0.9967, 0.9985, 0.0904], ["Ge", 0.2512, 0.2541, 0.09], ["Ge", 1.0, 0.4977, 0.0905], ["Ge", 0.2445, 0.7584, 0.0917], ["Ge", 0.4958, 0.001, 0.092], ["Ge", 0.7526, 0.2512, 0.0882], ["Ge", 0.5066, 0.4915, 0.0914], ["Ge", 0.7546, 0.7488, 0.0914], ["Ge", 0.1266, 0.3794, 0.043], ["Ge", 0.3757, 0.1276, 0.044], ["Ge", 0.1183, 0.8785, 0.0411], ["Ge", 0.3747, 0.6242, 0.0546], ["Ge", 0.6308, 0.3767, 0.0384], ["Ge", 0.873, 0.1169, 0.0426], ["Ge", 0.6211, 0.8715, 0.05], ["Ge", 0.8776, 0.622, 0.0433], ["Ge", 0.014, 0.2359, 0.0012], ["Ge", 0.2252, 0.0313, 0.9987], ["Ge", 0.0233, 0.7188, 0.995], ["Ge", 0.2476, 0.5303, 0.0042], ["Ge", 0.5277, 0.2181, 0.9981], ["Ge", 0.7268, 0.9965, 0.0005], ["Ge", 0.5075, 0.7288, 0.0086], ["Ge", 0.7314, 0.5367, 0.9929], ["O", 0.6177, 0.926, 0.7318], ["O", 0.042, 0.4828, 0.5985], ["O", 0.7971, 0.5232, 0.9417], ["O", 0.4037, 0.8506, 0.8805], ["Y", 0.8053, 0.9109, 0.771], ["Ti", 0.3636, 0.4832, 0.907], ["Ti", 0.3967, 0.7248, 0.8372], ["Ti", 0.0256, 0.7903, 0.7037], ["O", 0.7779, 0.7322, 0.8856], ["O", 0.0887, 0.3936, 0.6725], ["O", 0.1213, 0.8522, 0.6613], ["Y", 0.4509, 0.4129, 0.8016], ["Y", 0.3957, 0.1638, 0.6298], ["O", 0.6383, 0.5966, 0.4754], ["O", 0.0937, 0.8961, 0.8866], ["O", 0.5065, 0.7845, 0.531], ["Y", 0.4665, 0.0064, 0.8403], ["Ti", 0.5613, 0.7934, 0.7498], ["O", 0.251, 0.7679, 0.8104], ["O", 0.0232, 0.5353, 0.8954], ["O", 0.9578, 0.7314, 0.9431], ["O", 0.4325, 0.1074, 0.6888], ["O", 0.0862, 0.9076, 0.7413], ["O", 0.9499, 0.7689, 0.7941], ["O", 0.197, 0.1056, 0.6348], ["Y", 0.0976, 0.8801, 0.8126], ["O", 0.2627, 0.3251, 0.8069], ["O", 0.0305, 0.2437, 0.878], ["O", 0.836, 0.3494, 0.6953], ["O", 0.4399, 0.7864, 0.9624], ["Ti", 0.6947, 0.6376, 0.831], ["O", 0.271, 0.4667, 0.5735], ["O", 0.4506, 0.5488, 0.6599], ["O", 0.7117, 0.9735, 0.5545], ["O", 0.859, 0.5726, 0.8375], ["O", 0.7907, 0.3991, 0.6008], ["O", 0.7839, 0.8638, 0.6219], ["O", 0.3016, 0.2769, 0.5057], ["O", 0.7271, 0.2869, 0.9176], ["Y", 0.3752, 0.8965, 0.549], ["O", 0.4761, 0.0478, 0.58], ["O", 0.2531, 0.7664, 0.5842], ["Ti", 0.5778, 0.2871, 0.9004], ["O", 0.5598, 0.6774, 0.8615], ["O", 0.5714, 0.1761, 0.8604], ["O", 0.6744, 0.1761, 0.5976], ["O", 0.954, 0.1321, 0.6775], ["Y", 0.1192, 0.0559, 0.6967], ["O", 0.5171, 0.3778, 0.7361], ["O", 0.7247, 0.1119, 0.6871], ["O", 0.3953, 0.5897, 0.8015], ["O", 0.2012, 0.6958, 0.4931], ["O", 0.4351, 0.4876, 0.5009], ["Y", 0.8928, 0.8825, 0.5482], ["O", 0.1651, 0.6524, 0.9788], ["O", 0.9146, 0.0799, 0.9228], ["O", 0.4791, 0.2624, 0.9468], ["Ti", 0.1288, 0.8534, 0.6004], ["O", 0.7178, 0.2483, 0.7565], ["O", 0.8667, 0.8497, 0.7076], ["O", 0.1299, 0.2726, 0.582], ["O", 0.6229, 0.102, 0.9818], ["O", 0.1251, 0.1418, 0.9761], ["Y", 0.8908, 0.8922, 0.9047], ["O", 0.9226, 0.6744, 0.662], ["O", 0.322, 0.6316, 0.8875], ["O", 0.7766, 0.7507, 0.5177], ["Y", 0.6383, 0.7774, 0.5748], ["Ti", 0.7846, 0.7534, 0.6647], ["Ti", 0.4217, 0.4151, 0.6868], ["O", 0.8712, 0.355, 0.482], ["Ti", 0.9573, 0.6068, 0.7864], ["O", 0.5571, 0.3306, 0.6537], ["O", 0.0051, 0.3064, 0.7922], ["O", 0.8253, 0.2028, 0.8486], ["Ti", 0.6093, 0.0896, 0.5461], ["O", 0.0302, 0.492, 0.5114], ["O", 0.4118, 0.1319, 0.7842], ["Y", 0.1463, 0.6145, 0.5508], ["Y", 0.5983, 0.8004, 0.9146], ["O", 0.098, 0.0813, 0.8192], ["O", 0.8719, 0.5469, 0.7447], ["O", 0.2957, 0.09, 0.8539], ["O", 0.6563, 0.7074, 0.7063], ["O", 0.6782, 0.6533, 0.631], ["O", 0.6954, 0.2025, 0.5088], ["O", 0.1219, 0.1325, 0.4765], ["O", 0.9631, 0.9512, 0.4934], ["Y", 0.2763, 0.653, 0.7498], ["Ti", 0.7201, 0.0701, 0.8477], ["O", 0.4342, 0.7349, 0.7167], ["O", 0.3142, 0.3405, 0.6486], ["Y", 0.1025, 0.4097, 0.8513], ["Ti", 0.3767, 0.3868, 0.5389], ["Ti", 0.8866, 0.2293, 0.9094], ["O", 0.5096, 0.0396, 0.5006], ["O", 0.6929, 0.7498, 0.7897], ["Ti", 0.6392, 0.3283, 0.605], ["O", 0.996, 0.9745, 0.6048], ["Ti", 0.1714, 0.3862, 0.6191], ["Ti", 0.2615, 0.1661, 0.7987], ["O", 0.4724, 0.8362, 0.7998], ["O", 0.3038, 0.4674, 0.7273], ["Y", 0.9193, 0.482, 0.655], ["O", 0.1835, 0.9835, 0.5625], ["O", 0.5011, 0.3239, 0.5689], ["O", 0.2603, 0.9796, 0.9473], ["O", 0.9358, 0.1662, 0.5762], ["Y", 0.1373, 0.3714, 0.742], ["O", 0.8995, 0.0962, 0.763], ["O", 0.6208, 0.6462, 0.9793], ["O", 0.3456, 0.892, 0.4727], ["O", 0.0993, 0.5256, 0.793], ["Y", 0.9403, 0.3484, 0.5559], ["Ti", 0.8325, 0.195, 0.716], ["Y", 0.7097, 0.4301, 0.7429], ["O", 0.7529, 0.9004, 0.9574], ["Ti", 0.5298, 0.6906, 0.6636], ["Y", 0.8248, 0.0651, 0.6271], ["O", 0.4962, 0.7969, 0.6251], ["Ti", 0.8884, 0.6048, 0.9032], ["O", 0.0257, 0.757, 0.5725], ["O", 0.3546, 0.4922, 0.9662], ["O", 0.4941, 0.417, 0.8763], ["Y", 0.5665, 0.1223, 0.7342], ["Y", 0.2661, 0.7944, 0.9244], ["O", 0.6378, 0.5057, 0.8038], ["O", 0.6519, 0.036, 0.7987], ["Ti", 0.9569, 0.1682, 0.8122], ["O", 0.1898, 0.181, 0.7436], ["O", 0.6375, 0.9632, 0.881], ["O", 0.8594, 0.9761, 0.8388], ["O", 0.2509, 0.3903, 0.8937], ["O", 0.0907, 0.6641, 0.7278], ["Ti", 0.0945, 0.1026, 0.5881], ["O", 0.9417, 0.3057, 0.9591], ["Y", 0.1438, 0.0844, 0.8969]]}, "definitions": "The barrier for holes is the channel's valence edge less the insulator's, and that for electrons is the insulator's conduction edge less the channel's. By our own rule, the glass's valence edge passes over one filled level for every 20 anions, which in oxides usually puts it 0.2 to 0.7 eV under the highest, and with nitrogen can put it further. Its conduction edge passes over up to as many empty levels that are spread over fewer than ten atoms.", "run_times": ["r²SCAN and HSE06 on the channel's crystal in our DFT code (8 atoms): 44 s on 16 vCPUs (Intel Xeon).", "melt, quench and vibrations of the glass with PET-MAD, 6 runs (99 atoms): 2,020 to 2,360 s each on 4 vCPUs (AMD EPYC).", "r²SCAN relaxation of the glass in our DFT code, 6 runs (99 atoms): 101 to 805 s each on 16 vCPUs (AMD EPYC, Intel Xeon).", "levels of the glass in our DFT code, once with HSE06 and twice with dielectric-dependent PBE0, 6 runs (99 atoms): 215 to 1,195 s each on 16 vCPUs (AMD EPYC, Intel Xeon).", "melt and quench of the insulator on the channel with PET-MAD, 10 runs (225 atoms): 624 to 1,137 s each on 16 vCPUs (AMD EPYC, Intel Xeon).", "r²SCAN relaxation of the stack in our DFT code, 10 runs (225 atoms): 252 to 705 s each on 16 vCPUs (AMD EPYC, Intel Xeon)."]}